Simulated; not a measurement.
{"formula": "Sr2CdCl6", "space_group": "P2_1/c", "property": "refractive index and optical absorption", "method": {"name": "r²SCAN+rVV10 by independent particles, moved to HSE06's gap, without excitons, local fields, phonons or spin–orbit coupling", "program": "dft", "known_error": "In our tests on 54 crystals with direct gaps over 1.2 eV, it missed the refractive index measured below the gap by 3% on average, while Abbe numbers were about a quarter too high, and absorption near the edge was often only half the measured."}, "notes": ["The onsets rest on HSE06's gap, which is too narrow in such halides, and leave out excitons, which lower a real edge and so take back part of that error. In our tests on five, that gap lay from 1.5 eV under the measured edge of absorption to 0.3 above it.", "The remaining notes are on the crystal's structure and ground state.", "The gap of a halide in r²SCAN+rVV10 is typically 25 to 35% too narrow, by our tests."], "values": {"refractive_index_at_long_wavelengths": 1.78, "electronic_permittivity": 3.16, "refractive_index_at_589_nm": 1.8, "refractive_index_at_589_nm_by_polarisation": {"at 4° from a": 1.79, "nearly perpendicular to the ab plane": 1.8, "along b": 1.81}, "birefringence_at_long_wavelengths": 0.018, "birefringence_at_589_nm": 0.019, "abbe_number": 44, "onset_of_direct_absorption_at_1_per_μm_eV": 5.98, "onset_above_band_gap_eV": 0.24, "onset_of_direct_absorption_at_10_per_μm_eV": 6.41, "direct_absorption_at_589_nm_per_μm": 0, "efficiency_of_an_ideal_solar_cell_0.5_μm_thick_by_direct_absorption_percent": 0.0}, "structure": {"cell": {"a": 6.498, "b": 7.645, "c": 11.239, "beta": 123.82}, "sites": [["Sr", "4e", 0.2861, 0.1114, 0.7454], ["Cd", "2a", 0, 0, 0], ["Cl", "4e", 0.1359, 0.0353, 0.2608], ["Cl", "4e", 0.2181, 0.6896, 0.0585], ["Cl", "4e", 0.3965, 0.17, 0.0608]], "relaxed_in": "r²SCAN+rVV10", "starting_structure": "a calculated one from the Alexandria database"}, "ground_state": {"method": "r²SCAN+rVV10", "program": "dft", "energy_above_hull_meV_per_atom": 16, "magnetic_order": "none"}, "notes_on_the_results": {"notes": ["Every transition is moved up by 0.79 eV, which makes the least direct gap 5.74 eV, as in HSE06. That is also its band gap.", "The transition across r²SCAN+rVV10's least direct gap, at Γ, is forbidden or nearly so: its Kane energy 2|p|²/m is under 0.01 eV. The first transition at that point whose mean Kane energy is 1 eV or more lies 0.21 eV higher.", "Some polarisation reaches 1 per μm at 5.94 eV, and at 6.18 eV all of them do, a spread of 0.24 eV. The first polarisation lies at 8° from c and the last along b, 90° apart.", "Up to 13 eV, the mean ε₂, smoothed by 0.1 eV, has peaks of 1.4 at 6.8 eV and 6.5 at 9.0 eV."]}, "run_times": {"this_property": ["HSE06 single point with band energies (18 atoms, 12 k-points, bands at 8 k-points): 44 s on 16 vCPUs (Intel Xeon).", "r²SCAN+rVV10 single point with independent-particle optics (18 atoms, 36 k-points, 186 bands, k·p interpolation between the k-points): 5.8 min on 4 vCPUs (Intel Xeon).", "r²SCAN+rVV10 single point with independent-particle optics (18 atoms, 36 k-points, 1 k-point for the optics, 68 empty bands): 66 s on 4 vCPUs (Intel Xeon).", "Together these used 39 vCPU-minutes."]}}